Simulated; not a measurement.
{"formula": "La2PdSi3", "space_group": "Imm2", "property": "electric field gradients and quadrupole couplings", "method": {"name": "r²SCAN", "program": "our DFT code", "known_error": "In our tests on 74 crystals, 83 quadrupole couplings of various elements lay typically 10% from the measured ones, and within 25% four times in five, though small ones can be far off."}, "notes": ["The gradients are for atoms at rest. Vzz is the tensor's principal value of largest size. A coupling is the size of eQVzz/h, for the isotope's tabulated quadrupole moment Q (Stone, IAEA, INDC(NDS)-0833, 2021). A site's number counts its element's sites in the structure's order.", "The gradient at Pd is what is left of large parts that cancel. In our repeats of gradients over 0.3 × 10²¹ V/m² that passed our other checks, our DFT code's and VASP's sizes differed by over a quarter at 3 of 36 sites of Pd and 12 of 55 of Pt."], "caution": "Some of these results are doubtful; see the notes after them.", "structure": {"cell": {"a": 4.166, "b": 4.355, "c": 14.478}, "sites": [["La", "2a", 0, 0, 0], ["La", "2b", 0, 0.5, 0.2532], ["Pd", "2a", 0, 0, 0.5849], ["Si", "2a", 0, 0, 0.4181], ["Si", "2b", 0, 0.5, 0.6675], ["Si", "2b", 0, 0.5, 0.8313]], "relaxed_in": "r²SCAN", "starting_structure": "a guess, made by putting other elements into another crystal's structure, and relaxing or resizing it with learned potentials"}, "values": {"sites": {"La1": {"Vzz_1e21_V_per_m2": -5.62, "asymmetry": 0.95, "Vzz_axis": "along a", "isotope": "139La", "quadrupole_coupling_size_MHz": 28.0, "highest_NQR_line_MHz": 5.41}, "La2": {"Vzz_1e21_V_per_m2": -2.6, "asymmetry": 0.43, "Vzz_axis": "along a", "isotope": "139La", "quadrupole_coupling_size_MHz": 13.0, "highest_NQR_line_MHz": 2.73}, "Pd": {"Vzz_1e21_V_per_m2": 18.1, "asymmetry": 0.09, "isotope": "105Pd", "quadrupole_coupling_size_MHz": 290, "highest_NQR_line_MHz": 86.7}, "Si1": {"Vzz_1e21_V_per_m2": 3.25, "asymmetry": 0.09}, "Si2": {"Vzz_1e21_V_per_m2": 2.87, "asymmetry": 0.48}, "Si3": {"Vzz_1e21_V_per_m2": -2.46, "asymmetry": 0.98}}}, "ground_state": {"method": "r²SCAN", "program": "our DFT code", "energy_above_hull_meV_per_atom": 46, "magnetic_order": "none"}, "notes_on_the_results": {"notes": ["At Pd, Si1, Si2 and Si3, a coarser mesh of k-points may change the gradient by up to a quarter, or by 0.04 × 10²¹ V/m² where it is small.", "Where the asymmetry is near 1, Vzz's sign and axis say little.", "The remaining notes are on the crystal's structure and ground state.", "The crystal lies 46 meV per atom above another structure of this formula, one built by analogy with a form of Tb₂PdSi₃, in space group P6/mmm."]}, "run_times": {"this_property": ["Our DFT code, r²SCAN single point with electric field gradients, 2 runs (6 atoms): 13 s (1,728 k-points) and 20 s (3,087 k-points) on 16 vCPUs (AMD EPYC)."]}}